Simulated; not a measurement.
{"formula": "Gd2UN4", "space_group": "Pbam", "property": "altermagnetism and spin splitting", "method": {"name": "r²SCAN", "program": "dft", "known_error": "Its classing of a given order agreed with a second analysis for all 137 antiferromagnets in our tests, so it is as sure as the calculated order and structure."}, "notes": ["The values leave out spin–orbit coupling.", "The remaining notes are on the crystal's structure and ground state.", "In our tests against measurement, r²SCAN bound U₂N₃ too strongly, by 0.12 to 0.15 eV per atom, though it had UN's formation energy right.", "The gap in r²SCAN is typically 20 to 30% too narrow, by our tests.", "With spin–orbit coupling a gap in r²SCAN is usually too narrow, so it needn't be nearer the real one than the gap without.", "r²SCAN can choose the wrong magnetic order, or give one to a crystal that really has none."], "values": {"is_altermagnet": false, "largest_spin_moment_within_a_sphere_μB": 6.88, "best_other_order_less_best_altermagnet_meV_per_magnetic_atom": -3.2}, "structure": {"cell": {"a": 5.856, "b": 9.808, "c": 3.552}, "sites": [["Gd", "4g", 0.0638, 0.3228, 0], ["U", "2b", 0, 0, 0.5], ["N", "4g", 0.2297, 0.0439, 0], ["N", "4h", 0.1431, 0.808, 0.5]], "relaxed_in": "r²SCAN", "starting_structure": "a guess, made by putting other elements into another crystal's structure, and relaxing or resizing it with learned potentials"}, "ground_state": {"method": "r²SCAN", "program": "dft", "energy_above_hull_meV_per_atom": 0, "magnetic_order": "antiferromagnetic"}, "notes_on_the_results": {"notes": ["In the calculated order, spins are parallel out to 3.26 Å, and opposed in 1/3 of the Gd–Gd pairs at 3.55 Å and in none at 4.82 Å. The real crystal's pattern can be another.", "It isn't an altermagnet, since an inversion takes one spin's atoms to the other's, which makes the two spins' bands the same at every k-point. Of the orders that were searched, the best altermagnet lies 3.2 meV per Gd higher. That compares the best order of each sort on the structure and k-points of the search's rougher runs, and so leaves out what each gains by relaxing."]}}